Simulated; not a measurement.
{"step": "CH2CO* → CHCO* + H*", "face": "Pt(111)", "about": "Part of a network of reactions for the thermal atomic layer deposition of Pt on itself. The slab was cut from the crystal at rev-vdW-DF2's lattice (a = 3.954 Å), and is 6.8 Å thick, with its lowest 50% of atoms held. In rev-vdW-DF2's tests of this slab with Cl, CO and an adatom, a finer k-mesh than the energies' moved an energy of adsorption by up to 0.02 eV (1.5%), a wider cell (where the site was the same) by 0.03 eV (1.7%), and more held layers by 0.04 eV (2.7%), where the percentages are of those energies' mean size.", "method": "Plane-wave PAW DFT in our DFT code. rev-vdW-DF2 made the structures and vibrations, from starts that learned potentials proposed, and r²SCAN+rVV10, optB88-vdW and RPBE are single points on those structures. optB88-vdW is close kin to rev-vdW-DF2, so their agreement shows little, and RPBE has no dispersion, so it binds large fragments too weakly. A star marks what is adsorbed. Each fragment is alone in its cell on a clean face, where a film that grows is crowded and rough. Energies are electronic, with no zero-point energy unless they say so. The slab is Pt76, with its lowest 38 atoms held, in a cell of 1.29 nm² by 22.5 Å, with a dipole correction. Its k-mesh is 2×2 shifted for structures and 3×3 shifted for energies, which are extrapolated from a Gaussian smearing of 0.2 eV. Each energy had a search for lower electronic states. rev-vdW-DF2's also tested for a magnet, and the other methods have spin only where it found one. Wavenumbers are with the slab held still, so by the reduced mass the stretch of a bond to one of its atoms is too low, by up to about half where that atom is much the lighter. Reactants and products are each at their lowest found, and apart, from runs that aren't among those timed here. Free molecules and solids were relaxed in rev-vdW-DF2 too, in cells and meshes of their own, and each method has one cutoff for them and the slab. Atoms count as bonded within 1.22 times the sum of their covalent radii plus 0.1 Å, and hollows of different stacking aren't told apart.", "search": "The learned potential PET-MAD began 18 scans and 40 guesses with the bonds half made, and refined the lowest, which it also tried at 24 other places. Another learned potential climbed from 32 copies of the lowest tops. DFT tried 1 of the lowest paths, and a lower one may exist. Moves between sites and conformers are taken to be faster than the step. One calculator jumped between all these structures, which is the likely cause of any warning on its trajectory's energy.", "known_errors": ["Against 15 barriers of small molecules on Ru, Rh, Ir and NiAl, derived from measurements (three are those of functionals that match molecular beams, one of them RPBE), the mean absolute error was 0.41 eV (46% of the mean size) in rev-vdW-DF2, 0.50 (55%) in r²SCAN+rVV10, 0.35 (39%) in optB88-vdW and 0.16 (18%) in RPBE. On average rev-vdW-DF2 put the 7 from the gas 0.56 eV (77%) too low, the 5 splittings on the surface 0.29 eV (31%) too low and the 3 recombinations 0.28 eV (22%) too high. In rev-vdW-DF2, 29 differences between them of over 0.2 eV (0.87 on average) were 58% off, and 86% had the right sign. So rev-vdW-DF2 missed our pass mark (0.2 eV and 25%, with differences under 50% off and 85% right in sign). RPBE met it. Trends between faces are barely tested. No measured case had a halogen, a precursor or a large ligand, or was on Mo or a silicide.", "A random 162 steps were searched again on PET-MAD alone, about three times as hard and from another seed. In rev-vdW-DF2 its top was over 0.1 eV lower (about 14% of a typical barrier) in 24, and that much higher in 11. Only 10 of the lower ones were converged saddles that lead to the products, and those were at most 0.5 eV lower.", "As a test of the program alone, VASP made r²SCAN+rVV10 single points on the same structures for 1099 steps of smaller fragments without spin. Its barriers differed from our DFT code's by a mean 0.004 eV (0.6% of their mean size), and by at most 0.03."], "outcome": "The top is a saddle that was converged on DFT's forces, with a negative curvature along its mode. DFT relaxations from its two sides gave the structures before and after it. Those could stop at 0.05 eV/Å, so either may be a shelf and no true minimum.", "top_above_the_reactants_eV": {"rev-vdW-DF2": 0.71, "r²SCAN+rVV10": 0.64, "optB88-vdW": 0.83, "RPBE": 0.85, "range": "0.21 eV, 28% of their mean size (0.19 eV without RPBE)"}, "top_above_the_free_molecule_eV": {"rev-vdW-DF2": -1.14, "r²SCAN+rVV10": -1.47, "optB88-vdW": -1.0, "RPBE": -0.24, "range": "1.23 eV, 128% of their mean size (0.47 eV without RPBE)", "signs": "agree"}, "reaction_energy_eV": {"rev-vdW-DF2": -0.06, "r²SCAN+rVV10": -0.18, "optB88-vdW": 0.07, "RPBE": 0.08, "range": "0.26 eV, of values near zero (0.25 eV without RPBE)", "signs": "differ"}, "rates": {"about": "By transition-state theory, at kT/h over the highest in free energy of the top and the two sides, with no tunnelling, diffusion or count of equivalent paths. Where two fragments meet, a constant is per site, and is to be multiplied by both coverages. The adsorbate's atoms vibrate harmonically on a rigid slab, with imaginary modes and those under 50 cm⁻¹ raised to that, which understates the entropy of what is loosely bound.", "°C": [200, 300, 400], "forward": {"rev-vdW-DF2_zero_point_change_to_the_top_eV": -0.14, "rev-vdW-DF2_prefactor_over_the_top_at_300_°C_per_s": "4.4e+12", "log10_rate_constant_per_s": {"rev-vdW-DF2": [6.5, 7.6, 8.4], "r²SCAN+rVV10": [7.2, 8.2, 8.9], "optB88-vdW": [5.2, 6.5, 7.5], "RPBE": [5.0, 6.4, 7.4], "range": [2.2, 1.8, 1.5], "range_without_RPBE": [2.0, 1.7, 1.4]}}, "backward": {"rev-vdW-DF2_zero_point_change_to_the_top_eV": 0.02, "rev-vdW-DF2_prefactor_over_the_top_at_300_°C_per_s": "9.4e+12", "log10_rate_constant_per_s": {"rev-vdW-DF2": [4.5, 6.0, 7.1], "r²SCAN+rVV10": [4.0, 5.6, 6.7], "optB88-vdW": [4.6, 6.1, 7.1], "RPBE": [4.6, 6.1, 7.1], "range": [0.6, 0.5, 0.4], "range_without_RPBE": [0.6, 0.5, 0.4]}}, "from_the_gas": {"about": "Of an ideal gas that is trapped at every collision, and then either leaves or takes this step, on 15 sites a nm².", "collisions_per_site_and_s_at_10_Pa": [12000.0, 11000.0, 10000.0], "log10_chance_per_collision": {"rev-vdW-DF2": [0.0, 0.0, 0.0], "r²SCAN+rVV10": [0.0, 0.0, 0.0], "optB88-vdW": [0.0, 0.0, 0.0], "RPBE": [-1.6, -2.0, -2.3], "range": [1.6, 2.0, 2.3], "range_without_RPBE": [0.0, 0.0, 0.0]}}}, "in_rev-vdW-DF2": {"apart": {"CH2CO*": "C to 1 Pt (×2)", "CHCO*": "C to 2 Pt; C to 1 Pt", "H*": "H to 3 Pt"}, "along_the_path": {"before": {"eV_against_the_top_on_the_structures_mesh": -0.72, "parting_C1–H2_Å": 1.1, "bonded": "C to 1 Pt (×2)"}, "top": {"eV_against_the_top_on_the_structures_mesh": 0.0, "parting_C1–H2_Å": 1.49, "bonded": "C to 2 Pt; H to 1 Pt; C to 1 Pt"}, "after": {"eV_against_the_top_on_the_structures_mesh": -0.65, "parting_C1–H2_Å": 2.98, "bonded": "C to 2 Pt; H to 2 Pt; C to 1 Pt"}}, "at_the_top": {"bonds_to_the_slab_Å": {"C1–Pt(s)": [2.08, 2.18], "H2–Pt(s)": [1.64], "C4–Pt(s)": [2.01]}, "own_bonds_Å": {"C1–H3": 1.1, "C1–C4": 1.48, "C4–O5": 1.2}, "bader_charge_e": -0.06, "bader_charges_e": {"C1": -0.16, "H2": 0.08, "H3": 0.1, "C4": 0.95, "O5": -1.03}, "work_function_eV": {"clean": 5.95, "with_it": 5.87}, "d_band_centre_of_the_bonded_atoms_when_clean_eV": -2.18, "largest_move_of_a_slab_atom_Å": 0.2, "wavenumbers_cm-1": "774i 66 182 282 308 444 456 611 640 920 958 1092 1733 1924 2969", "structure_Å": "C1 0.00 0.00 1.66; H2 1.46 -0.28 1.77; H3 0.07 0.69 2.51; C4 -0.62 -1.31 1.95; O5 -0.97 -1.81 2.98; Pt(s) 1.54 -0.28 0.14; Pt(s) -1.11 0.84 0.10; Pt(s) -0.84 -2.10 0.10"}}, "notes": ["No barrier was sought between the gas and its adsorbed state."], "run_times": ["a search for a fragment's poses with the learned potential PET-MAD (81 atoms): 459 s on 16 vCPUs (Intel Xeon).", "a search for a step's saddles with the learned potential PET-MAD (81 atoms): 1,064 s on 16 vCPUs (AMD EPYC).", "rev-vdW-DF2 search for a saddle and its ends in our DFT code, with the learned potential PET-MAD choosing the steps (81 atoms): 1,055 s on 16 vCPUs (Intel Xeon).", "rev-vdW-DF2 relaxation of a slab in our DFT code (76 atoms): 85 s on 16 vCPUs (Intel Xeon).", "rev-vdW-DF2 single point on a slab in our DFT code, with a search for lower electronic states, 3 runs (76 to 81 atoms): 46 to 699 s each on 16 vCPUs (AMD EPYC, Intel Xeon).", "r²SCAN+rVV10 single point on a slab in our DFT code, with a search for lower electronic states, 2 runs (76 to 81 atoms): 208 to 378 s each on 16 vCPUs (AMD EPYC, Intel Xeon).", "optB88-vdW single point on a slab in our DFT code, with a search for lower electronic states, 2 runs (76 to 81 atoms): 71 to 88 s each on 16 vCPUs (AMD EPYC).", "RPBE single point on a slab in our DFT code, with a search for lower electronic states, 2 runs (76 to 81 atoms): 78 to 96 s each on 16 vCPUs (AMD EPYC, Intel Xeon).", "searches for saddles and their ends with a learned potential, and not DFT (81 atoms): 20 s on one shared H100.", "rev-vdW-DF2 force constants of an adsorbate by finite differences in our DFT code (81 atoms): 2,493 s on 16 vCPUs (Intel Xeon)."]}